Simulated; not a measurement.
{"formula": "Cu3NbSe4", "space_group": "P-43m", "property": "lattice thermal conductivity", "of": {"temperature_K": 300}, "method": {"name": "the phonons' Boltzmann equation with three-phonon, four-phonon and isotope scattering, and wave-like tunnelling between branches, on forces from r²SCAN", "program": "The DFT code, phono3py 4.13 and FourPhonon 1.3, with our own scripts for the force constants", "known_error": "In our test of r²SCAN near 300 K on 44 crystals that are bonded in three dimensions, it lay typically 13% above single crystals' measured values and 50% above polycrystals', and one in ten was off by a factor of 2."}, "notes": ["The crystal is taken as perfectly ordered, and any mixing of its elements on one kind of site, as in a solid solution, would usually lower the conductivity, and greatly if their masses differ widely.", "The conductivity is a mean over directions, for the perfect lattice as it is at 0 K, whether or not that survives to this temperature.", "The force constants were fitted to the forces in 78 randomly displaced supercells, with Born charges found by perturbation theory with r²SCAN.", "The strongest bonds set the cubic forces' share, which says little of a loosely held atom.", "The carriers' medians are weighted by the heat that each mode carries, and that of the free path needn't be the product of the other two. These medians follow whichever modes still carry the heat, so more scattering can raise them.", "Branches are counted from the lowest at each wavevector.", "The phonons' mesh has 1,331 wavevectors, and a listed mode's share of the heat is that of all its equivalent wavevectors together. The modes nearest Γ also stand for the longer waves that the mesh misses, so their shares, and those of the lowest frequencies, depend on the mesh.", "Tunnelling between branches is in the conductivity, and is left out of the shares of the heat and of the medians.", "The grains' walls are taken to scatter every phonon.", "Wavevectors q are in the reciprocal axes of the conventional cell.", "The remaining notes are on the crystal's structure and ground state.", "r²SCAN puts Cu's and Ag's filled d levels too high, so such a compound's gap is typically 0.6 to 1.1 eV too narrow, and can close."], "caution": "Some of these results are doubtful; see the notes after them.", "structure": {"cell": {"a": 5.663}, "sites": [["Cu", "3c", 0, 0.5, 0.5], ["Nb", "1b", 0.5, 0.5, 0.5], ["Se", "4e", 0.2505, 0.2505, 0.2505]], "relaxed_in": "r²SCAN", "starting_structure": "a calculated one from the Materials Project"}, "values": {"conductivity_W_per_m_K": 5.6, "isotopically_pure_conductivity_W_per_m_K": 5.7, "conductivity_in_100_nm_grains_W_per_m_K": 2.8, "frequency_below_which_heat_is_carried_in_100_nm_grains_cm-1": {"50%": 48, "90%": 82}, "percent_of_heat_by_the_lowest_three_branches_in_100_nm_grains": 78, "lattice_thermal_diffusivity_mm2_per_s": 3.3, "isochoric_heat_capacity_MJ_per_m3_K": 1.72, "heat_carriers": {"median_free_path_nm": 91, "median_speed_km_per_s": 1.9, "median_lifetime_ps": 38, "percent_of_heat_capacity_that_carries_half_the_heat": 0.67}, "frequency_below_which_heat_is_carried_cm-1": {"50%": 29, "90%": 71}, "percent_of_heat_by_frequency_cm-1": {"0 to 20": 12, "20 to 30": 38, "30 to 40": 8, "40 to 50": 13, "50 to 60": 10, "60 to 70": 7, "70 to 80": 4, "80 to 90": 4, "over 90": 3}, "percent_of_heat_by_branch": {"1": 27, "2": 27, "3": 34, "4": 4, "5": 3, "6": 2, "7 to 24": 3}, "modes_that_carry_the_most_heat": [{"branch": 3, "at": "q = (1/11, 0, 0)", "equivalent_wavevectors": 6, "frequency_cm-1": 21, "speed_km_per_s": 3.8, "lifetime_ps": 220, "percent_of_heat": 10.3}, {"branch": 1, "at": "q = (2/11, 1/11, 0)", "equivalent_wavevectors": 24, "frequency_cm-1": 23, "speed_km_per_s": 1.8, "lifetime_ps": 170, "percent_of_heat": 5.0}, {"branch": 3, "at": "q = (1/11, 1/11, 0)", "equivalent_wavevectors": 12, "frequency_cm-1": 26, "speed_km_per_s": 3.3, "lifetime_ps": 75, "percent_of_heat": 4.9}, {"branch": 2, "at": "q = (1/11, 1/11, 0)", "equivalent_wavevectors": 12, "frequency_cm-1": 18, "speed_km_per_s": 2.3, "lifetime_ps": 140, "percent_of_heat": 4.5}, {"branch": 2, "at": "q = (2/11, 1/11, 0)", "equivalent_wavevectors": 24, "frequency_cm-1": 26, "speed_km_per_s": 2.2, "lifetime_ps": 80, "percent_of_heat": 3.7}, {"branch": 1, "at": "q = (1/11, 1/11, 0)", "equivalent_wavevectors": 12, "frequency_cm-1": 15, "speed_km_per_s": 1.9, "lifetime_ps": 170, "percent_of_heat": 3.7}, {"branch": 2, "at": "q = (1/11, 1/11, 1/11)", "equivalent_wavevectors": 8, "frequency_cm-1": 21, "speed_km_per_s": 2.1, "lifetime_ps": 170, "percent_of_heat": 2.7}, {"branch": 1, "at": "q = (1/11, 1/11, 1/11)", "equivalent_wavevectors": 8, "frequency_cm-1": 21, "speed_km_per_s": 2.1, "lifetime_ps": 170, "percent_of_heat": 2.7}], "heat_capacity_weighted_anharmonic_linewidth_percent_of_frequency": 1.6, "cubic_forces_at_classical_thermal_displacements_percent_of_harmonic": 18, "four_phonon_percent_of_heat_carrying_phonons_scattering": 12, "tunnelling_percent_of_conductivity": 1}, "ground_state": {"method": "r²SCAN", "program": "dft", "energy_above_hull_meV_per_atom": 0, "magnetic_order": "none"}, "notes_on_the_results": {"notes": ["The conductivity would be 15% higher without four-phonon scattering, and 2% lower in the relaxation-time approximation.", "Our own correction for the longest sound waves, which phono3py's mesh samples poorly, gives 13% of the conductivity.", "By the fitted force constants, the lowest optical mode at Γ is 77 cm⁻¹, with 61% of its kinetic energy on Cu and 39% on Se; and the lowest mode of the waves that double the cell, at M, is 40 cm⁻¹, with 52% of its kinetic energy on Se and 48% on Cu. Under 40 cm⁻¹ the fit can be off by tens of cm⁻¹, and can hide a weak instability.", "A separate calculation of its harmonic spectrum, by frozen waves, found no imaginary mode at its own wavevectors."]}, "run_times": {"this_property": ["Drawing of randomly displaced supercells: 1 s on 4 vCPUs (AMD EPYC).", "r²SCAN single point, 26 runs: from 11 s (40 atoms, 2×2×2 k-mesh) to 25 s (40 atoms, 16 k-points) on 16 vCPUs, summing to 6.5 min.", "r²SCAN single point, 56 runs: from 18 s (24 atoms, 2×2×2 k-mesh) to 42 s (32 atoms, 12 k-points) on 4 vCPUs (AMD EPYC), summing to 26 min.", "r²SCAN DFPT permittivity and Born charges with their ground state (8 atoms, 5×5×5 k-mesh, further k-points of its own for the field's response): 22 s on 4 vCPUs (AMD EPYC).", "phono3py and FourPhonon, phonon Boltzmann transport with three-phonon scattering and randomly sampled four-phonon processes, after a fit of force constants to given forces (8 atoms, 1,331 three-phonon q-points): 53 s on 16 vCPUs (Intel Xeon).", "Together these used 3.8 vCPU-hours."]}}